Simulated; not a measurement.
{"material": "amorphous SiO₂/largely crystalline HfO₂ with an oxide layer of 75% Ga and 25% Ti", "family": "dipole layers between amorphous silica and largely crystalline hafnia", "design": {"dopant": "Ga", "codopant": "Ti", "share": 25}, "added_cations_1e14_per_cm2": {"Ga": 5.44, "Ti": 1.81}, "method": "Learned potentials made this structure. NEP89 quenched the two films, and PET-MAD relaxed them, and then, with every mass set to 25 u, melted the middle of the stack at 5000 K, held it at 3200 K for 4.5 ps, cooled it to 1400 K in 9 ps and then to 100 K, and relaxed it. r²SCAN at 500 eV (PAW, Γ point, dipole correction) then relaxed it for up to 12 steps, towards 0.12 eV/Å. Atoms tagged 0 stayed where the potentials put them, and those tagged 2 moved as one body. The undoped stacks' and crystalline oxides' values were calculated beforehand in the DFT code, with the same PAW files. A threshold shift is the vacuum step of a blank, which is the same stack with a layer of HfO₂, less this stack's.", "check_against_measurements": "This method missed its check: for six elements, differences between mean shifts were 0.32 V off, where 0.25 was allowed and predicting no change gives 0.44. That supports a large change's direction, and not its size. The other quantities are unchecked. No measured shift was compared for Ga. Measured with Ti alone, in other stacks: about +0.25 V for 1 nm of its oxide (Maeng et al., Applied Physics Letters 96, 082905, 2010).", "limits": "There is no silicon channel, gate metal or fixed charge, and the layer was put at the interface by hand. The potentials have no explicit long-range electrostatics. PET-MAD's energies favour large dipoles more than r²SCAN's do, so it probably exaggerates differences between layers. The slab's free faces can set its gap. The melt's height is fixed by an assumed volume for each oxide, which the added thickness mostly repeats.", "note": "This is one small glass. Its step scatters from glass to glass by 0.6 to 1.2 V, depending on the layer, so only the mean of many is a prediction. A state's shares are as the DFT code divides it among the atoms, and another division would give other shares.", "zero_of_the_shifts": "The blank only adds HfO₂ to HfO₂, which should shift nothing, yet its vacuum step lies 0.26 ± 0.05 V from that of the stack with no layer, for an unknown cause. So the zero of these shifts is unsure by about that much, and those from the blank were mostly more negative than the measured ones.", "threshold_shift_of_all_cells_V": {"mean": 0.077, "standard_error": 0.066, "cells": 128, "mean_from_the_stack_with_no_layer": 0.342}, "r2SCAN": {"vacuum_step_hafnia_less_silica_eV": -1.079, "slab_gap_eV": 2.928, "highest_filled_state_shares": {"Si": 0.01, "O": 0.92, "Hf": 0.05, "Ga": 0.02, "Ti": 0.0}, "lowest_empty_state_shares": {"Si": 0.01, "O": 0.19, "Hf": 0.01, "Ga": 0.02, "Ti": 0.77}, "threshold_shift_V": 0.458, "largest_force_left_eV_per_angstrom": 0.1, "dopants": {"Ga": {"effective_coordination_number": 4.19, "oxygen_bond_angstrom": 1.856, "share_of_its_oxygens_on_Si": 0.32, "share_of_its_oxygens_on_Hf": 0.53}, "Ti": {"effective_coordination_number": 4.02, "oxygen_bond_angstrom": 1.853, "share_of_its_oxygens_on_Si": 0.44, "share_of_its_oxygens_on_Hf": 0.56}}, "Si_O_Si_bridges": 39, "oxygens_on_one_Si": 17, "O_O_bonds": 0}, "structure_from_the_learned_potentials": {"cell_angstrom": [10.5, 10.5, 29.0], "elements": "Si O O Si Si O O O O Si O O O Si O Si O Si O O O O Si O Si Si Si Si O O Si O O O Si Si Si Si O O O O Si O O O Si O O O O O O O O Si O O O O O O O O O Si O Si O Si O Si O O O Hf O O Hf O Hf Hf Hf O O Hf Hf O Hf O O O Hf O Hf O O O O O Hf Hf O O Hf O Hf O O O O O O Hf Hf O O Hf O O O O O Hf O Hf O O O Hf O Hf O O O Hf Hf O O Hf O O O O Ga O Ga Ga O Ga O O Ga O O O Ti O Ti O O O O Ga O", "tags": "011110101110101011011100011100110011010010000101001111111101111000100001212211212121211222211211112122212211112111122122121122222212211212112121111111111111111111111", "positions_angstrom": [[6.169, 8.598, 8.605], [2.838, 0.155, 11.156], [9.992, 3.256, 9.782], [9.297, 0.295, 11.63], [2.79, 5.492, 14.813], [3.147, 6.063, 6.846], [2.818, 5.675, 11.161], [7.966, 6.501, 6.102], [5.503, 8.06, 9.966], [7.538, 2.075, 13.497], [3.373, 1.522, 15.052], [3.481, 0.656, 8.266], [9.444, 7.437, 13.307], [1.668, 5.991, 7.536], [6.243, 1.248, 14.017], [1.436, 3.488, 6.237], [2.006, 9.557, 13.41], [1.723, 9.675, 11.845], [7.749, 8.847, 8.796], [9.259, 5.395, 15.549], [5.053, 1.224, 10.276], [1.666, 8.122, 11.26], [9.06, 3.06, 6.583], [9.16, 4.525, 7.227], [2.323, 1.757, 8.453], [9.769, 4.436, 10.867], [7.089, 4.633, 11.955], [1.616, 6.64, 10.593], [2.502, 4.258, 5.224], [5.231, 5.897, 5.446], [9.214, 8.271, 8.934], [10.043, 4.05, 12.422], [0.892, 1.212, 8.975], [1.892, 6.64, 9.016], [8.157, 8.277, 12.907], [2.304, 4.841, 19.104], [6.396, 6.218, 6.59], [5.63, 8.177, 11.574], [6.425, 4.864, 7.527], [9.197, 1.808, 7.616], [1.336, 5.856, 14.252], [5.918, 7.503, 7.446], [6.14, 3.351, 6.95], [2.119, 2.193, 6.901], [5.834, 2.175, 8.02], [2.868, 2.543, 9.814], [3.899, 4.96, 5.873], [7.007, 7.457, 12.104], [10.445, 3.09, 5.642], [4.702, 3.563, 6.201], [5.617, 9.685, 12.067], [3.8, 2.378, 12.366], [0.192, 5.83, 10.787], [3.742, 5.04, 13.48], [4.436, 7.327, 12.261], [3.611, 1.579, 10.954], [8.176, 4.895, 10.776], [8.95, 0.909, 10.162], [7.493, 2.953, 6.068], [5.55, 5.062, 11.576], [10.452, 9.044, 9.322], [8.523, 9.395, 11.81], [0.358, 0.038, 11.745], [9.209, 6.753, 8.434], [0.376, 6.528, 6.615], [5.028, 0.92, 8.684], [8.738, 1.206, 12.858], [9.854, 1.72, 9.098], [5.696, 10.062, 8.184], [9.309, 6.097, 6.985], [1.32, 4.409, 7.597], [4.153, 5.76, 12.053], [7.366, 10.066, 21.958], [9.222, 8.52, 20.082], [2.112, 2.331, 23.724], [5.616, 3.702, 22.249], [5.598, 3.495, 20.148], [4.145, 0.43, 18.193], [3.868, 6.286, 23.352], [1.965, 6.152, 20.045], [2.116, 3.701, 22.251], [7.6, 1.438, 19.923], [9.115, 8.953, 22.251], [7.441, 9.975, 19.009], [5.619, 5.141, 23.775], [7.067, 4.92, 15.239], [0.552, 7.644, 19.607], [7.364, 7.541, 21.767], [0.368, 6.288, 23.352], [0.363, 7.54, 21.767], [9.116, 7.582, 23.725], [5.667, 0.847, 20.105], [2.361, 9.982, 18.315], [5.618, 10.391, 23.774], [7.083, 4.421, 19.157], [2.74, 3.898, 15.327], [0.488, 9.22, 18.216], [8.685, 3.406, 20.051], [2.113, 7.581, 23.727], [0.372, 6.68, 17.892], [2.115, 8.952, 22.253], [7.368, 6.287, 23.351], [3.861, 7.54, 21.768], [8.286, 8.097, 17.449], [0.366, 1.038, 23.349], [0.366, 10.065, 21.961], [0.64, 2.26, 19.103], [5.556, 8.567, 20.051], [2.16, 8.781, 20.128], [2.274, 3.53, 20.12], [0.362, 2.289, 21.765], [8.649, 0.577, 16.474], [7.1, 2.272, 18.19], [9.728, 5.188, 17.525], [7.443, 7.682, 19.477], [9.116, 10.391, 23.775], [3.859, 2.289, 21.765], [9.979, 5.593, 13.7], [0.368, 4.817, 21.962], [2.117, 10.39, 23.775], [8.067, 2.877, 14.857], [5.613, 2.332, 23.72], [2.546, 9.477, 16.321], [4.025, 7.026, 19.683], [2.119, 5.139, 23.776], [3.866, 1.038, 23.35], [9.113, 2.332, 23.721], [3.866, 4.816, 21.961], [5.614, 7.582, 23.723], [9.116, 3.703, 22.249], [4.569, 9.273, 14.745], [7.367, 1.039, 23.348], [3.865, 10.065, 21.961], [9.721, 3.017, 17.419], [3.533, 8.173, 18.181], [5.615, 8.953, 22.25], [4.041, 2.018, 19.626], [7.361, 2.292, 21.764], [2.136, 1.036, 19.741], [9.181, 9.896, 17.959], [9.117, 5.141, 23.775], [1.394, 1.394, 17.382], [7.367, 4.818, 21.959], [8.587, 5.934, 19.129], [7.088, 8.213, 16.051], [1.064, 4.25, 18.195], [4.03, 8.218, 16.323], [2.718, 2.428, 16.591], [6.999, 3.057, 12.327], [5.913, 10.005, 13.809], [6.024, 6.19, 19.438], [7.482, 8.974, 14.3], [5.568, 9.932, 18.709], [5.719, 8.869, 17.09], [7.547, 4.471, 17.171], [9.563, 0.942, 19.313], [8.256, 2.327, 16.704], [6.379, 6.666, 15.527], [4.092, 3.004, 14.077], [7.722, 5.268, 13.335], [3.702, 5.384, 18.563], [3.486, 6.582, 15.699], [5.501, 3.718, 14.863], [2.96, 10.22, 14.727], [3.739, 2.967, 17.933]]}, "structure_after_r2SCAN": {"cell_angstrom": [10.5, 10.5, 29.0], "elements": "Si O O Si Si O O O O Si O O O Si O Si O Si O O O O Si O Si Si Si Si O O Si O O O Si Si Si Si O O O O Si O O O Si O O O O O O O O Si O O O O O O O O O Si O Si O Si O Si O O O Hf O O Hf O Hf Hf Hf O O Hf Hf O Hf O O O Hf O Hf O O O O O Hf Hf O O Hf O Hf O O O O O O Hf Hf O O Hf O O O O O Hf O Hf O O O Hf O Hf O O O Hf Hf O O Hf O O O O Ga O Ga Ga O Ga O O Ga O O O Ti O Ti O O O O Ga O", "tags": "011110101110101011011100011100110011010010000101001111111101111000100001212211212121211222211211112122212211112111122122121122222212211212112121111111111111111111111", "positions_angstrom": [[6.169, 8.598, 8.605], [2.836, 0.048, 11.112], [9.978, 3.243, 9.745], [9.303, 0.17, 11.589], [2.723, 5.273, 14.82], [3.147, 6.063, 6.846], [2.777, 5.553, 11.15], [7.966, 6.501, 6.102], [5.489, 7.996, 9.931], [7.528, 1.858, 13.485], [3.324, 1.308, 15.044], [3.481, 0.656, 8.266], [9.431, 7.247, 13.254], [1.668, 5.991, 7.536], [6.286, 0.995, 14.042], [1.436, 3.488, 6.237], [1.988, 9.447, 13.381], [1.722, 9.574, 11.817], [7.749, 8.847, 8.796], [9.225, 5.111, 15.564], [5.05, 1.176, 10.281], [1.648, 8.026, 11.247], [9.06, 3.06, 6.583], [9.16, 4.525, 7.227], [2.323, 1.757, 8.453], [9.735, 4.377, 10.861], [7.046, 4.44, 11.982], [1.594, 6.547, 10.588], [2.502, 4.258, 5.224], [5.231, 5.897, 5.446], [9.216, 8.278, 8.917], [10.038, 3.939, 12.394], [0.892, 1.212, 8.975], [1.892, 6.64, 9.016], [8.162, 8.109, 12.842], [2.357, 4.423, 19.066], [6.396, 6.218, 6.59], [5.621, 8.026, 11.541], [6.425, 4.864, 7.527], [9.197, 1.808, 7.616], [1.266, 5.652, 14.289], [5.918, 7.503, 7.446], [6.14, 3.351, 6.95], [2.119, 2.193, 6.901], [5.834, 2.175, 8.02], [2.868, 2.503, 9.836], [3.899, 4.96, 5.873], [7.017, 7.302, 12.018], [10.445, 3.09, 5.642], [4.702, 3.563, 6.201], [5.603, 9.523, 12.066], [3.767, 2.23, 12.378], [0.155, 5.759, 10.745], [3.652, 4.856, 13.469], [4.447, 7.149, 12.235], [3.591, 1.481, 10.944], [8.124, 4.762, 10.805], [8.965, 0.868, 10.155], [7.493, 2.953, 6.068], [5.499, 4.855, 11.608], [10.464, 9.052, 9.254], [8.551, 9.247, 11.763], [0.366, -0.058, 11.704], [9.209, 6.753, 8.434], [0.376, 6.528, 6.615], [5.028, 0.92, 8.684], [8.76, 1.039, 12.848], [9.854, 1.72, 9.098], [5.696, 10.062, 8.184], [9.309, 6.097, 6.985], [1.32, 4.409, 7.597], [4.109, 5.587, 12.057], [7.415, 9.618, 21.932], [9.264, 8.119, 20.061], [2.161, 1.882, 23.697], [5.665, 3.253, 22.222], [5.65, 3.067, 20.121], [4.159, 0.053, 18.203], [3.917, 5.837, 23.325], [2.005, 5.732, 20.012], [2.165, 3.252, 22.224], [7.619, 1.042, 19.871], [9.164, 8.504, 22.225], [7.485, 9.584, 18.974], [5.668, 4.692, 23.748], [7.04, 4.64, 15.284], [0.588, 7.223, 19.576], [7.414, 7.092, 21.74], [0.417, 5.839, 23.325], [0.412, 7.091, 21.74], [9.165, 7.133, 23.698], [5.702, 0.442, 20.084], [2.371, 9.612, 18.294], [5.667, 9.942, 23.747], [7.115, 4.049, 19.166], [2.672, 3.684, 15.35], [0.521, 8.801, 18.195], [8.753, 2.992, 20.018], [2.162, 7.132, 23.7], [0.415, 6.27, 17.86], [2.164, 8.503, 22.226], [7.417, 5.838, 23.324], [3.91, 7.091, 21.741], [8.318, 7.72, 17.41], [0.415, 0.589, 23.322], [0.415, 9.616, 21.934], [0.634, 1.874, 19.128], [5.591, 8.175, 20.015], [2.217, 8.342, 20.096], [2.326, 3.13, 20.107], [0.411, 1.84, 21.738], [8.676, 0.203, 16.444], [7.115, 1.898, 18.149], [9.734, 4.809, 17.516], [7.486, 7.292, 19.46], [9.165, 9.942, 23.748], [3.908, 1.84, 21.739], [9.913, 5.415, 13.725], [0.417, 4.368, 21.935], [2.166, 9.941, 23.749], [8.058, 2.639, 14.852], [5.662, 1.883, 23.693], [2.556, 9.189, 16.294], [4.03, 6.657, 19.633], [2.168, 4.69, 23.75], [3.915, 0.589, 23.323], [9.162, 1.883, 23.694], [3.915, 4.367, 21.934], [5.663, 7.133, 23.696], [9.165, 3.254, 22.222], [4.555, 9.033, 14.714], [7.416, 0.59, 23.321], [3.914, 9.616, 21.935], [9.711, 2.648, 17.373], [3.575, 7.822, 18.131], [5.664, 8.504, 22.224], [4.061, 1.624, 19.598], [7.41, 1.843, 21.738], [2.137, 0.642, 19.726], [9.229, 9.513, 17.924], [9.166, 4.692, 23.748], [1.357, 1.039, 17.382], [7.416, 4.369, 21.932], [8.63, 5.551, 19.144], [7.119, 7.926, 16.014], [1.066, 3.848, 18.209], [4.066, 7.952, 16.281], [2.624, 2.143, 16.584], [6.989, 2.856, 12.329], [5.916, 9.772, 13.814], [6.06, 5.806, 19.418], [7.479, 8.724, 14.262], [5.6, 9.557, 18.687], [5.752, 8.606, 17.032], [7.537, 4.143, 17.189], [9.587, 0.529, 19.296], [8.26, 1.946, 16.659], [6.352, 6.393, 15.529], [4.002, 2.824, 14.089], [7.669, 5.067, 13.369], [3.739, 5.014, 18.521], [3.469, 6.333, 15.692], [5.461, 3.482, 14.82], [2.96, 9.994, 14.73], [3.684, 2.597, 17.926]]}, "run_times": ["melt and quench of 2 cells with the learned potential PET-MAD, 64 runs (165 atoms): 2,139 to 5,651 s each on 4 vCPUs (AMD EPYC, Intel Xeon).", "r²SCAN relaxation, 128 runs (165 atoms): 107 to 778 s each on 16 vCPUs (AMD EPYC, Intel Xeon).", "HSE06 single point, 4 runs (165 atoms): 545 to 797 s each on 16 vCPUs (AMD EPYC)."]}